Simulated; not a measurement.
{"formula": "CsGdCr2O8", "space_group": "P-3m1", "property": "Mössbauer parameters", "of": {"nucleus": "155Gd"}, "method": {"name": "r²SCAN", "program": "dft", "known_error": "In our tests its isomer shifts missed 17 measured ones by 0.02 mm/s on average, of a range of 0.7."}, "notes": ["The parameters are for atoms at rest. Velocities are for the γ ray of 86.5 keV. The coupling is eQVzz, for the ground level's tabulated quadrupole moment Q of +1270 mb (Stone, IAEA, INDC(NDS)-0833, 2021).", "The isomer shift is against a source in SmPd₃, from the density at the nucleus by a straight line that is fitted to the measured shifts of 17 sites. Thirteen of those sites are in closely related silicides, and none is in an oxide. In our tests on three metals, Vzz was 0.4 to 1.6 times the measured one.", "Spin–orbit coupling is left out, which can move the gradients at and beside Gd. In our tests it moved some heavy elements' by next to nothing, and Bi's in Bi₂Se₃ by over half.", "The gradients are those of the magnetic state, whose order, uneven filling of the orbitals or slight distortion can give a site a gradient or an asymmetry that the structure's symmetry forbids.", "The remaining notes are on the crystal's structure and ground state.", "The gap in r²SCAN is typically 20 to 30% too narrow, by our tests.", "r²SCAN can choose the wrong magnetic order, or give one to a crystal that really has none."], "caution": "The crystal's structure or ground state is in some doubt; see the notes after the results.", "structure": {"cell": {"a": 5.794, "c": 8.283}, "sites": [["Cs", "1a", 0, 0, 0], ["Gd", "1b", 0, 0, 0.5], ["Cr", "2d", "1/3", "2/3", 0.264], ["O", "2d", "1/3", "2/3", 0.0713], ["O", "6i", 0.1777, 0.8223, 0.3293]], "relaxed_in": "r²SCAN", "starting_structure": "a guess, made by putting other elements into another crystal's structure, and relaxing or resizing it with learned potentials"}, "values": {"sites": {"Gd": {"isomer_shift_mm_per_s": 0.53, "quadrupole_coupling_mm_per_s": -3.81, "Vzz_1e21_V_per_m2": -8.66, "asymmetry": 0, "Vzz_axis": "along c"}}}, "ground_state": {"method": "r²SCAN", "program": "dft", "energy_above_hull_meV_per_atom": 0, "magnetic_order": "antiferromagnetic", "kind_of_order_is_decided_in_this_method": false}, "notes_on_the_results": {"notes": ["No hyperfine field is given, since in our tests at Eu and Gd its contact part was 3 to 8 times the whole measured field.", "The remaining notes are on the crystal's structure and ground state.", "The magnetic order is undecided, since the lowest states are too close to rank with confidence."]}, "run_times": {"this_property": ["r²SCAN single point with electric field gradients (24 atoms, 120 k-points, spin-polarised): 2.5 min on 16 vCPUs (Intel Xeon)."]}}